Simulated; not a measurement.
{"formula": "Ba3Bi2F12", "space_group": "P1", "property": "electric field gradients and quadrupole couplings", "method": {"name": "r²SCAN", "program": "dft", "known_error": "In our tests on 74 crystals, 83 quadrupole couplings of various elements lay typically 10% from the measured ones, and within 25% four times in five, though small ones can be far off."}, "notes": ["The gradients are for atoms at rest. Vzz is the tensor's principal value of largest size. A coupling is the size of eQVzz/h, for the isotope's tabulated quadrupole moment Q (Stone, IAEA, INDC(NDS)-0833, 2021, and for Bi arXiv:2503.19488). A site's number counts its element's sites in the structure's order. The gradients are calculated with harder PAW data than usual, which can change the gradients at elements other than Bi by about a tenth.", "Spin–orbit coupling is left out, which can move the gradients at and beside Bi. In our tests it moved some heavy elements' by next to nothing, and Bi's in Bi₂Se₃ by over half.", "The remaining notes are on the crystal's structure and ground state.", "Without spin–orbit coupling, the gap in r²SCAN of a compound of Pb, Bi or Po can be far wider than the real one, as it is in PbTe and Bi₂Te₃.", "With spin–orbit coupling a gap in r²SCAN is usually too narrow, so it needn't be nearer the real one than the gap without."], "structure": {"cell": {"a": 4.343, "b": 4.384, "c": 17.652, "alpha": 91.47, "beta": 94.93, "gamma": 119.2}, "sites": [["Ba", "1a", 0, 0, 0], ["Ba", "1a", 0.2251, 0.5906, 0.7953], ["Ba", "1a", 0.4513, 0.1849, 0.59], ["Bi", "1a", 0.7597, 0.9112, 0.4059], ["Bi", "1a", 0.8188, 0.4919, 0.2041], ["F", "1a", 0.041, 0.9208, 0.2901], ["F", "1a", 0.0337, 0.9763, 0.1468], ["F", "1a", 0.0159, 0.3897, 0.4735], ["F", "1a", 0.1464, 0.5386, 0.6455], ["F", "1a", 0.3069, 0.6449, 0.9506], ["F", "1a", 0.3222, 0.052, 0.4361], ["F", "1a", 0.3966, 0.6618, 0.2106], ["F", "1a", 0.5317, 0.2366, 0.7447], ["F", "1a", 0.6958, 0.3521, 0.059], ["F", "1a", 0.7839, 0.3122, 0.3302], ["F", "1a", 0.7475, 0.811, 0.537], ["F", "1a", 0.9195, 0.9452, 0.8479]], "relaxed_in": "r²SCAN", "starting_structure": "a calculated one from the Alexandria database"}, "values": {"sites": {"Ba1": {"Vzz_1e21_V_per_m2": -4.71, "asymmetry": 0.16, "isotope": "137Ba", "quadrupole_coupling_size_MHz": 26.9, "highest_NQR_line_MHz": 13.5}, "Ba2": {"Vzz_1e21_V_per_m2": -1.19, "asymmetry": 0.23, "isotope": "137Ba", "quadrupole_coupling_size_MHz": 6.79, "highest_NQR_line_MHz": 3.42}, "Ba3": {"Vzz_1e21_V_per_m2": -1.52, "asymmetry": 0.61, "isotope": "137Ba", "quadrupole_coupling_size_MHz": 8.67, "highest_NQR_line_MHz": 4.6}, "Bi1": {"Vzz_1e21_V_per_m2": -45.4, "asymmetry": 0.28, "Vzz_axis": "towards a neighbouring F", "isotope": "209Bi", "quadrupole_coupling_size_MHz": 463, "highest_NQR_line_MHz": 76.7}, "Bi2": {"Vzz_1e21_V_per_m2": -36.1, "asymmetry": 0.33, "Vzz_axis": "at 27° to its shortest bond (to F)", "isotope": "209Bi", "quadrupole_coupling_size_MHz": 368, "highest_NQR_line_MHz": 60.9}, "F1": {"Vzz_1e21_V_per_m2": 9.44, "asymmetry": 0.48}, "F2": {"Vzz_1e21_V_per_m2": 7.76, "asymmetry": 0.25}, "F3": {"Vzz_1e21_V_per_m2": 10.1, "asymmetry": 0.11}, "F4": {"Vzz_1e21_V_per_m2": -0.92, "asymmetry": 0.15}, "F5": {"Vzz_1e21_V_per_m2": -0.23, "asymmetry": 0.53}, "F6": {"Vzz_1e21_V_per_m2": 8.96, "asymmetry": 0.2}, "F7": {"Vzz_1e21_V_per_m2": 9.13, "asymmetry": 0.09}, "F8": {"Vzz_1e21_V_per_m2": -0.149, "asymmetry": 0.71}, "F9": {"Vzz_1e21_V_per_m2": 2.48, "asymmetry": 0.41}, "F10": {"Vzz_1e21_V_per_m2": 9.28, "asymmetry": 0.16}, "F11": {"Vzz_1e21_V_per_m2": 5.07, "asymmetry": 0.2}, "F12": {"Vzz_1e21_V_per_m2": 0.136, "asymmetry": 0.58}}}, "ground_state": {"method": "r²SCAN", "program": "dft", "energy_above_hull_meV_per_atom": 68, "magnetic_order": "none"}, "notes_on_the_results": {"notes": ["By Löwdin's projections, Bi1's p orbital along the axis of Vzz holds 0.50 electrons, and the two across it 0.40 each on average; Bi2's p orbital along the axis of Vzz holds 0.48 electrons, and the two across it 0.40 each on average. These counts move charge from anions to cations, so they compare only between sites with like neighbours, and to about 0.03 electron. In our tests an imbalance of under 0.2 electron followed the gradient poorly."]}, "run_times": {"this_property": ["r²SCAN single point with electric field gradients (17 atoms, 180 k-points, 800 eV cutoff): 69 s on 16 vCPUs (AMD EPYC).", "r²SCAN single point (17 atoms, 180 k-points): 28 s on 16 vCPUs (AMD EPYC).", "Together these used 26 vCPU-minutes."]}}